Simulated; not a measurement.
{"formula": "InSb", "space_group": "F-43m", "property": "a dopant's or impurity's charge states, levels and formation energy", "of": {"defect": "Ce on In's site"}, "series": ["Guests on In's site in InSb (F-43m)", "Ce on In's site in different crystals"], "results": {"r²SCAN+rVV10": {"method": {"name": "r²SCAN+rVV10 supercell at one k-point, searched from several starting structures in PBEsol, corrected for its size, and set against HSE06's band edges, with the energies of the states that are stable or nearly so from a larger supercell of 128 atoms at four k-points", "program": "VASP 6.6.1 for the supercells and the alignment of the band edges, and our DFT code for the host's permittivities, gap in HSE06 and competing phases, with our own scripts for the search, the relaxations and the size correction", "known_error": "Levels of a 4f shell weren't checked against measurement. In r²SCAN, Eu's lay 1.1 and 2.9 eV nearer the valence band, in two crystals, than an empirical model of spectra puts them. For impurities of all sorts it missed our pass mark in Ge, since it lacked over a fifth of the levels and it often mistook the change from one guest to another: 29 levels were 24% of the gap off on average, and mostly too high. The tests of the method as it's run here weren't blind: the calculation, and our rules for which values count, were refined after results on those cases had been seen, though nothing was fitted to them. Formation energies were checked only for 8 interstitial 3d metals in Si, and were 0.43 eV (16%) from measured ones on average, and mostly too low.", "formation_energies": "They are VASP's, all lowered by 0.03 eV, which is our DFT code's difference from it on single points at a charge of 0, each with its own elements. That is because VASP's PAW files here are lighter."}, "values": {"host_band_gap_in_HSE06_eV": 0.36, "stable_charges": [0], "transition_levels": [], "formation_energy_with_fermi_level_at_valence_band_top_eV": {"+1": 2.04, "0": 1.96, "-1": 3.21}, "formation_energy_with_fermi_level_in_mid_gap_eV": 1.96, "growth_for_these_energies": {"favours_the_defect": "most", "chemical_potentials_from_elements_at_0_K_eV": {"Ce": -2.35, "In": 0.0}, "in_equilibrium_with": ["solid CeSb from the Materials Project"]}, "unpaired_electrons": {"0": 1}}, "bader_charges": {"method": "Bader's partition of r²SCAN+rVV10's density in our DFT code, on VASP's structures and spins, in units of e. They are usually much smaller than formal charges.", "by_the_cell's_charge": {"0": {"guest": 1.5, "atom_that_it_replaces": 0.53, "nearest_neighbours": [{"element": "In", "count": 3, "mean_charge": 0.39, "in_the_perfect_crystal": 0.53}, {"element": "Sb", "count": 6, "mean_charge": -0.65, "in_the_perfect_crystal": -0.53}]}}}, "second_code": {"method": "Our DFT code repeated the stable states in r²SCAN+rVV10 as single points on VASP's structures and spins, with its own PAW files and its own energies of the elements. It then searched each for a lower electronic state, with the spin free and the atoms held. The structures, the band edges, any change in a larger supercell and any hydrogen-like estimate are taken from the first calculation, so those aren't checked.", "formation_energy_from_the_elements_in_mid_gap": {"VASP_eV": -0.36, "dft_eV": -0.39, "difference_as_percent": -7.7}, "search_by_charge": {"0": "It found no state more than 0.05 eV lower."}}}, "HSE06": {"method": {"name": "HSE06 supercell at one k-point, with the atoms relaxed from where r²SCAN+rVV10 left them after a search in PBEsol, and corrected for its size, with r²SCAN+rVV10's changes of energy in a larger supercell of 128 atoms at four k-points", "program": "Our DFT code, after the semilocal runs in VASP 6.6.1, with our own scripts for the search, the relaxations and the size correction", "known_error": "Levels of a 4f shell weren't checked against measurement. In r²SCAN, Eu's lay 1.1 and 2.9 eV nearer the valence band, in two crystals, than an empirical model of spectra puts them. For impurities of all sorts it missed our pass mark in Ge, since it lacked over a fifth of the levels and it often mistook the change from one guest to another: 30 levels were 24% of the gap off on average, and mostly too high. The tests of the method as it's run here weren't blind: the calculation, and our rules for which values count, were refined after results on those cases had been seen, though nothing was fitted to them."}, "values": {"host_band_gap_eV": 0.36, "stable_charges": [0], "transition_levels": []}}, "DD-RSH-CAM": {"method": {"name": "DD-RSH-CAM supercell at one k-point, with the atoms relaxed from where r²SCAN+rVV10 left them after a search in PBEsol, and corrected for its size, with r²SCAN+rVV10's changes of energy in a larger supercell of 128 atoms at four k-points", "program": "Our DFT code, after the semilocal runs in VASP 6.6.1, with our own scripts for the search, the relaxations and the size correction", "known_error": "Levels of a 4f shell weren't checked against measurement. In r²SCAN, Eu's lay 1.1 and 2.9 eV nearer the valence band, in two crystals, than an empirical model of spectra puts them. For impurities of all sorts it missed our pass mark in Ge, since it lacked over a fifth of the levels and it often mistook the change from one guest to another: 30 levels were 23% of the gap off on average, and mostly too high. The tests of the method as it's run here weren't blind: the calculation, and our rules for which values count, were refined after results on those cases had been seen, though nothing was fitted to them."}, "values": {"host_band_gap_eV": 0.44, "stable_charges": [0], "transition_levels": []}}}, "agreement": "The functionals r²SCAN+rVV10, HSE06 and DD-RSH-CAM agree that this defect stays neutral, with no donor or acceptor level. These results aren't independent: the hybrids start from r²SCAN+rVV10's structures and spins, or from each other's, and try no other charge, and r²SCAN+rVV10 takes HSE06's band edges.", "formation_energy_from_the_elements_in_mid_gap": {"about": "The guest comes from its element at 0 K, and any atom that it replaces returns to its own, so no compound limits their chemical potentials. The Fermi level is in the middle of HSE06's gap, and each method has its own lowest charge there. The elements have r²SCAN's structures and magnetic orders in each method, but for weak moments and moves worth under 0.05 eV, and any change that r²SCAN found in a larger supercell is added in each. Unless it's noted otherwise, the r²SCAN and rev-vdW-DF2 values are VASP's, shifted by our DFT code's difference from it on single points in r²SCAN. The HSE06 value comes from the same code and supercells as its levels, with no dispersion forces. The rev-vdW-DF2 value comes from single points in VASP on r²SCAN's structures and spins, at each charge within 0.5 eV of the lowest in r²SCAN. HSE06's and rev-vdW-DF2's formation energies haven't been checked against measurements. The charge in mid-gap is 0 in r²SCAN+rVV10, 0 in HSE06, +1 in rev-vdW-DF2. HSE06's value rests on elemental Ce, and a hybrid is poorly suited to a metal with partly filled d bands.", "r²SCAN+rVV10": {"program": "VASP, shifted towards our DFT code", "charge": 0, "energy_eV": -0.39}, "HSE06": {"program": "our DFT code", "charge": 0, "energy_eV": -1.08, "by_charge_with_fermi_level_at_valence_band_top_eV": {"0": -1.08}}, "rev-vdW-DF2": {"program": "VASP, shifted towards our DFT code", "charge": 1, "energy_eV": -0.45}, "agreement": {"on_the_sign": "they agree", "spread_eV": 0.69, "spread_as_percent_of_the_mean_size": 108}}, "explaining_quantities": {"about": "These are for the first supercell, and the charges that came out stable, except those whose energy is only an estimate. Each functional relaxes from the last one's structure, and stops once it's predicted to gain under 8 meV more (16 in r²SCAN, after its first step), so distances may be a few hundredths of an Å off its own minimum, or still the last one's. One k-point can split bonds that should be equal, by as much as 6% for a soft centre in a narrow gap, and so a splitting of that size doesn't show a real distortion. A guest's move off its site may be false too. Orbitals are Kohn–Sham ones at the supercell's one k-point, which misses the band edges, and count from that functional's own valence-band top with no correction for the cell's charge, so they aren't transition levels. The nearest atoms needn't all be bonded.", "host_band_edges_on_r²SCAN+rVV10's_structure_with_the_mean_potentials_aligned": {"r²SCAN+rVV10": {"valence_band_top_eV": 0.0, "conduction_band_bottom_eV": 0.11}, "HSE06": {"valence_band_top_eV": -0.2, "conduction_band_bottom_eV": 0.16}}, "host_static_permittivity_in_HSE06_principal_values": [16.0, 16.0, 16.0], "r²SCAN+rVV10": {"moments_and_shares": "within VASP's atomic spheres", "nearest_atoms_of_the_replaced_atom_Å": {"Sb": [2.82, 2.82, 2.82, 2.82]}, "by_charge": {"0": {"nearest_atoms_Å": {"Sb": [3.1, 3.1, 3.11, 3.41, 3.43, 3.43], "In": [3.27, 3.28, 3.29]}, "guest_off_its_site_Å": 2.41, "largest_move_of_a_host_atom_Å": 0.77, "the_cell's_moment_μB": 1, "moment_on_the_guest_μB": 1.03, "highest_filled_orbital": {"eV": 0.03, "percent_on_the_guest": 97}, "lowest_empty_orbital": {"eV": 0.96, "percent_on_the_guest": 80}}}}, "HSE06": {"moments_and_shares": "Hirshfeld's and Voronoi's, in our DFT code", "nearest_atoms_of_the_replaced_atom_Å": {"Sb": [2.82, 2.82, 2.82, 2.82]}, "by_charge": {"0": {"nearest_atoms_Å": {"Sb": [3.04, 3.04, 3.06, 3.52, 3.57, 3.58], "In": [3.34, 3.34, 3.37]}, "guest_off_its_site_Å": 2.19, "largest_move_of_a_host_atom_Å": 0.74, "the_cell's_moment_μB": 1, "moment_on_the_guest_μB": 1.03, "highest_filled_orbital": {"eV": -0.14, "percent_on_the_guest": 2}, "lowest_empty_orbital": {"eV": 1.48, "percent_on_the_guest": 9}}}}, "DD-RSH-CAM": {"moments_and_shares": "Hirshfeld's and Voronoi's, in our DFT code", "nearest_atoms_of_the_replaced_atom_Å": {"Sb": [2.82, 2.82, 2.82, 2.82]}, "by_charge": {"0": {"nearest_atoms_Å": {"Sb": [3.04, 3.04, 3.07, 3.54, 3.61, 3.61], "In": [3.37, 3.38, 3.42]}, "guest_off_its_site_Å": 2.13, "largest_move_of_a_host_atom_Å": 0.86, "the_cell's_moment_μB": 1, "moment_on_the_guest_μB": 1.02, "highest_filled_orbital": {"eV": -0.12, "percent_on_the_guest": 2}, "lowest_empty_orbital": {"eV": 1.48, "percent_on_the_guest": 10}}}}}, "structure": {"host": {"relaxed_in": "r²SCAN+rVV10", "relaxed_by": "our DFT code", "cell": {"a": 6.521}, "sites": [["In", "4a", 0, 0, 0], ["Sb", "4c", 0.25, 0.25, 0.25]], "starting_structure": "a measured one from the Crystallography Open Database"}, "defect_in_r²SCAN+rVV10": {"supercell_vectors_Å": [[9.781, 0.0, -9.781], [0.0, 9.781, -9.781], [9.781, 9.781, 0.0]], "the_16_nearest_atoms_from_the_guest_by_charge_Å": {"0": [["Sb", 3.08, -0.18, -0.25], ["Sb", -0.27, -0.19, 3.08], ["Sb", -0.08, 3.11, -0.08], ["In", 1.65, -1.96, -2.03], ["In", -2.04, -1.97, 1.65], ["In", -1.94, 1.81, -1.94], ["Sb", -0.24, -3.39, -0.24], ["Sb", -0.22, -0.16, -3.42], ["Sb", -3.42, -0.15, -0.22], ["Sb", 2.53, 2.67, 2.53], ["In", 1.34, -1.86, 4.67], ["In", 4.68, -1.86, 1.35], ["In", 4.69, 1.42, -1.92], ["In", -1.93, 1.41, 4.69], ["In", 1.39, 4.73, -1.86], ["In", -1.86, 4.73, 1.4]]}}}, "notes": {"on all the methods": ["Charges from +1 to −3 were calculated, in a supercell of 54 atoms whose images lie 13.8 Å apart. There, at one mean-value k-point, away from Γ, VASP relaxed 46 defect structures with PBEsol, and then, with r²SCAN+rVV10, the best at each charge that the defect held. A relaxation stops, often at its first step in the second functional, once it is predicted to gain under 4 meV more in the first or 8 meV in the second (16 after its first step), and that gain is counted. One that runs out of steps may have up to 50 meV left. The size correction (after Kumagai and Oba) uses a static permittivity of 16.0, from our DFT code's perturbation theory with HSE06. That permittivity may not be converged. Of the structures in PBEsol, 24 began from random distortions, at charges of +1 and 0. Where PBEsol left other forms near the best there, the lowest few were relaxed in r²SCAN+rVV10 too. That stage found no clearly lower state that is counted. Since the first supercell's size can decide between close structures, two more of them, at charges of +1 and 0, were relaxed in r²SCAN+rVV10 in a larger one too. No clearly lower state came of that.", "At a charge of 0 it has moved so far that it is really an interstitial beside a vacancy.", "Only the nearest neighbours are listed, so longer bonds may be left out.", "Every value leaves out spin–orbit coupling.", "The host was relaxed with its symmetry kept. On a coarser k-mesh that both codes took, VASP's gap with the supercell's PAW files differs from our DFT code's in HSE06 by +0.021 eV (+5.8%), and in DD-RSH-CAM by +0.098 eV (+22.5%). The conduction-band bottom is set by our DFT code's gap, so depths below it from VASP's cells would change by as much against VASP's own.", "DD-RSH-CAM's share of exact exchange comes from the electronic permittivity in HSE06, since r²SCAN nearly closes the gap, and wasn't made self-consistent. Fitted to the screening in the random-phase approximation on r²SCAN's bands, its inverse range is 1.12 Å⁻¹.", "Spin–orbit coupling closes the host's gap in r²SCAN, or nearly does, and may invert its bands, so that gap's change may understate how far the edges move.", "The search can still miss a lower structure. In 91 settled defects of a random sample, twelve further random starting structures at each charge that they held lowered the least energy at some Fermi level by over 0.1 eV in 11, in r²SCAN's first supercell. The median of those falls was 0.4 eV (17% of the gap), and the largest 1.9 eV. Counting unstable charges too, 27 of 424 states fell by over 0.1 eV. This record's values include no such further random structures.", "To scale any error here, 0.1 eV is 28% of this crystal's gap in HSE06. The tests and other runs of ours that the methods' notes cite mostly used earlier builds of the programs."], "on r²SCAN+rVV10": ["Aligned by the mean electrostatic potential, HSE06's valence-band top lies 0.20 eV below r²SCAN+rVV10's, and its conduction-band bottom 0.05 eV above r²SCAN+rVV10's, whose gap is 0.11 eV with the supercell's settings. Spin–orbit coupling is left out, and may narrow that gap by up to a few tenths of an eV. Unless it is said below, a deep level stays put while those edges move, so its depth changes by that edge's shift.", "With r²SCAN+rVV10, VASP also relaxed the states that are stable or nearly so in a larger supercell, of 128 atoms whose images lie 18.4 Å apart, and corrected them likewise. That changed their energies by +0.21 eV at +1 and +0.21 eV at 0. In that cell they and the perfect crystal were last relaxed with four k-points in place of one, which by itself changed their energies by up to 0.06 eV. One more state was run in that cell, but at a charge of 0 in a form that isn't r²SCAN+rVV10's stable one, not every run there finished and came to rest, so its energy is less sure. The results include those changes, while the structures are the first cell's. Any other charge takes the change of the nearest one that was repeated. Counting from the valence-band top, the first cell alone gave no level in the gap. A still larger cell might move the formation energy by up to as much again, either way.", "The defect is neutral at every Fermi level, with no level in the gap. No positive state was found to be stable in the gap (though the crossing (+1/0) lies only 0.08 eV inside the valence band).", "At a charge of 0, with one unpaired electron and 95% of the atoms' spin on one Ce, it has 6 Sb at 3.10 to 3.43 Å and 3 In at 3.28 Å, where In had 4 Sb at 2.82 Å (of which 1 Sb is now 4.47 Å away), and lies 2.4 Å off the site, and one Sb atom has moved 0.8 Å towards the defect's site.", "Where Ce has a partly filled d or f shell, its levels are less sure, since r²SCAN misplaces such a shell. Spin–orbit coupling is left out, though it is strong in the f shell of Ce. No sure result came of the search for a distortion that traps an electron at a charge of +1, so a lower state at a charge of 0 may have been missed.", "With the Fermi level at the valence-band top, the formation energy is 4.70 eV at a charge of −2 and 6.45 eV at −3. By these runs those charges are never stable, and in a larger cell the defect may not keep them.", "The chemical potentials rest on energies at 0 K in r²SCAN+rVV10, by our DFT code, of the elements, the host and any competing phases, each relaxed within its symmetry and searched for lower magnetic states in small cells. Those phases were picked from lists of known and predicted crystals by earlier calculations and learned potentials' estimates, so one may have been missed. Unmeasured cells that seem to be only the host with a little of the guest weren't counted.", "The formation energy depends only on the difference between the two chemical potentials, and other pairs may give the same."], "on HSE06": ["Our DFT code then relaxed the perfect cell and six of the defect's structures in HSE06, on the same lattice but without dispersion forces. The perfect cell's atoms hardly moved. The valence-band top is the perfect cell's highest level, moved by HSE06's step from its k-point to the true top, and the gap of 0.4 eV is HSE06's by our DFT code. Spin–orbit coupling is left out, and may narrow that gap by up to a few tenths of an eV.", "At each structure's end our DFT code searched for a lower electronic state, with the net spin free. The atoms were held in that search, so it can miss a state that is lower only once they have moved. At a charge of +1 it found a state 0.73 eV lower, with a net moment of 2.0 μB, which isn't counted, since a carrier is in a band or a wide orbital there, which gains too much by exchange with itself in so small a cell.", "With r²SCAN+rVV10, VASP also relaxed the states that are stable or nearly so in a larger supercell, of 128 atoms whose images lie 18.4 Å apart, and corrected them likewise. That changed their energies by +0.21 eV at +1 and +0.21 eV at 0. In that cell they and the perfect crystal were last relaxed with four k-points in place of one, which by itself changed their energies by up to 0.06 eV. One more state was run in that cell, but at a charge of 0 in a form that isn't r²SCAN+rVV10's stable one, not every run there finished and came to rest, so its energy is less sure. HSE06 wasn't run in that cell, and its energies at those charges are given the same changes. Any other charge takes the change of the nearest one that was repeated.", "The defect is neutral at every Fermi level, with no level found in the gap. No positive state was found to be stable in the gap. No negative state was found to be stable in the gap.", "Counting from the valence-band top, the study from r²SCAN+rVV10's energies, in the same gap, has no level in the gap.", "At a charge of 0, with one unpaired electron and 97% of the atoms' spin on one Ce, it has 6 Sb at 3.04 to 3.58 Å and 3 In at 3.34 to 3.37 Å, where In had 4 Sb at 2.82 Å (of which 1 Sb is now 4.28 Å away), and lies 2.2 Å off the site, and one Sb atom has moved 0.7 Å towards the defect's site.", "The defect's own relaxation in HSE06 gained 0.03 eV at +1, 0.05 eV at 0, 0.03 eV at −1, 0.04 eV at −2 and 0.05 eV at −3.", "Where Ce has a partly filled d or f shell, its levels are less sure, since its starting structures and spins come from semilocal functionals, and a hybrid too can misplace such a shell. Spin–orbit coupling is left out, though it is strong in the f shell of Ce. No sure result came of the search for a distortion that traps an electron at a charge of +1, so a lower state at a charge of 0 may have been missed."], "on DD-RSH-CAM": ["Our DFT code then relaxed the perfect cell and six of the defect's structures in DD-RSH-CAM, on the same lattice but without dispersion forces. The perfect cell's atoms hardly moved. The valence-band top is the perfect cell's highest level, moved by DD-RSH-CAM's step from its k-point to the true top, and the gap of 0.4 eV is DD-RSH-CAM's by our DFT code. Spin–orbit coupling is left out, and may narrow that gap by up to a few tenths of an eV. DD-RSH-CAM's share of exact exchange falls from 100% at short range to 7% at long range, which is the inverse of the crystal's electronic permittivity, and is half way between at 0.4 Å.", "At each structure's end our DFT code searched for a lower electronic state, with the net spin free. The atoms were held in that search, so it can miss a state that is lower only once they have moved. At a charge of +1 it found a state 1.18 eV lower, with a net moment of 2.0 μB, which isn't counted, since a carrier is in a band or a wide orbital there, which gains too much by exchange with itself in so small a cell.", "With r²SCAN+rVV10, VASP also relaxed the states that are stable or nearly so in a larger supercell, of 128 atoms whose images lie 18.4 Å apart, and corrected them likewise. That changed their energies by +0.21 eV at +1 and +0.21 eV at 0. In that cell they and the perfect crystal were last relaxed with four k-points in place of one, which by itself changed their energies by up to 0.06 eV. One more state was run in that cell, but at a charge of 0 in a form that isn't r²SCAN+rVV10's stable one, not every run there finished and came to rest, so its energy is less sure. DD-RSH-CAM wasn't run in that cell, and its energies at those charges are given the same changes. Any other charge takes the change of the nearest one that was repeated.", "The defect is neutral at every Fermi level, with no level found in the gap. No positive state was found to be stable in the gap. No negative state was found to be stable in the gap.", "Counting from the valence-band top, the study from r²SCAN+rVV10's energies, in HSE06's gap of 0.4 eV, has no level in the gap.", "At a charge of 0, with one unpaired electron and 97% of the atoms' spin on one Ce, it has 6 Sb at 3.04 to 3.61 Å and 3 In at 3.37 to 3.42 Å, where In had 4 Sb at 2.82 Å (of which 1 Sb is now 4.09 Å away), and lies 2.1 Å off the site, and one Sb atom has moved 0.9 Å towards the defect's site.", "The defect's own relaxation in DD-RSH-CAM gained 0.07 eV at +1, 0.06 eV at 0, 0.04 eV at −1, 0.04 eV at −2 and 0.24 eV at −3.", "Where Ce has a partly filled d or f shell, its levels are less sure, since its starting structures and spins come from semilocal functionals, and a hybrid too can misplace such a shell. Spin–orbit coupling is left out, though it is strong in the f shell of Ce. No sure result came of the search for a distortion that traps an electron at a charge of +1, so a lower state at a charge of 0 may have been missed."]}, "run_times": ["HSE06 single point, with a search for lower states, in our DFT code (54 atoms): 195 s on 8 vCPUs (AMD EPYC).", "HSE06 relaxation, with a search for lower states, in our DFT code, 7 runs (54 atoms): 96 to 3,396 s each on 8 vCPUs (AMD EPYC, Intel Xeon).", "HSE06 band edges of the host in our DFT code (2 atoms): 6 s on 16 vCPUs (AMD EPYC).", "DD-RSH-CAM single point, with a search for lower states, in our DFT code (54 atoms): 255 s on 8 vCPUs (AMD EPYC).", "DD-RSH-CAM relaxation, with a search for lower states, in our DFT code, 8 runs (54 atoms): 141 to 15,581 s each on 8 vCPUs (AMD EPYC, Intel Xeon).", "DD-RSH-CAM band edges of the host in our DFT code (2 atoms): 6 s on 16 vCPUs (AMD EPYC).", "HSE06 single point of a reference in our DFT code, 2 runs (1 atoms): 15 s each on 8 vCPUs (AMD EPYC).", "r²SCAN+rVV10 single point, with a search for lower states, in our DFT code, 2 runs (54 atoms): 46 to 141 s each on 8 vCPUs (AMD EPYC).", "r²SCAN+rVV10 single point of a reference in our DFT code, 2 runs (1 atoms): 3 to 8 s each on 8 vCPUs (AMD EPYC, Intel Xeon)."]}